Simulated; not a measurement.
{"material": "Au₂Ga on Ge(001)", "family": "metallic compounds on silicon and germanium", "design": {"semiconductor": "Ge", "face": "(001)", "contact": "Au2Ga"}, "name": "Au₂Ga on Ge(001)", "semiconductor": "Ge", "semiconductor_face": "(001)", "contact": "Au2Ga", "contact_structure": "relaxed from COD 1510410", "contact_space_group": "Cmc2_1", "spin": "none, so any magnetic order is left out", "terminating_element": null, "segregated_element": null, "method": "Periodic cells of alternating semiconductor and contact, each with two interfaces and its own orientation of the contact, which takes the strain. The learned potential PET-MAD chose each cell's endings and arrangement. Our DFT code then relaxed all but the semiconductor's middle in r²SCAN (PAW, 480 eV). A barrier joins r²SCAN's Fermi level to the bulk's HSE06 band edges through the electrostatic potential in that middle, with spin–orbit coupling in the valence edge. It and the interface energy are means of the cell's two interfaces. The interface energy is against the bulk semiconductor and the strained contact, whose strain energy is the learned potential's, at the chemical potentials given, and against the pure element for any added atoms. A relaxation has settled once its forces are under 0.12 eV/Å and the next step promises under 0.03 eV, or once they are under 0.35 eV/Å and two steps have gained under 0.03 eV.", "check_against_measurements": {"summary": "This method failed its comparison with measurements on such contacts. Against published barriers of 12 compound contacts on Si and Ge, half of them sputtered nitrides and most with one reading, it was 0.30 eV off (root mean square). The difference between two contacts was 0.36 eV off, which is worse than the 0.26 eV of predicting none, and had the right sign in only 7 of 18 pairs that differ by 0.2 eV or more. Three of the nitrides, including the worst miss, had an amorphous layer at the interface, which the calculation lacks, but it fails without them too. SiGe and interface energies are unchecked. So these values are this method's, and aren't known to be a real contact's.", "properties": {}}, "known_limit": "In the comparison with measurements, six of the seven contacts on Ge whose electron barriers were calculated under 0.35 eV measure 0.49 to 0.60 eV. So a low calculated electron barrier on Ge, or a high one for holes, is probably not a real contact's.", "notes": ["every interface is clean and at 0 K; the search lets the outer 3 to 4 Å of each crystal mix, which for a reactive metal can take up most or all of the contact, as that may be only 11 Å thick", "the search is short and can miss the lowest arrangement, and the barriers have no image lowering or band bending", "the k-mesh is shifted to leave out the zone's centre, so states at a band's very edge aren't sampled; a negative barrier means that the Fermi level lies in the band, and its size is rough", "VASP supplied the band edges' small steps from the k-mesh to the true extrema, and the spin–orbit shift"], "caution": "Some of these results are doubtful; see the notes after them.", "electron_barrier_eV": 0.64, "hole_barrier_eV": 0.01, "hse06_band_gap_eV": 0.65, "interface_energy_J_per_m2": 0.5, "values_are": "means over the cells", "cells_without_a_result": 0, "barrier_standard_error_eV": 0.1, "barrier_standard_error_is": "from the 0.14 eV by which such a contact's cells usually scatter", "chemical_potentials_against_the_elements_eV": {"Ge": 0.0, "Au": -0.1, "Ga": -0.21}, "cells": [{"contact_face": "(001)", "contact_strains_percent": [0.1, -6.3], "area_angstrom2": 112.7, "formula": "Au79Ga40Ge119", "electron_barrier_eV": 0.67, "hole_barrier_eV": -0.02, "interface_energy_J_per_m2": 0.49, "k_mesh": [4, 2, 1], "largest_force_eV_per_angstrom": 0.054, "relaxation_settled": true, "thickest_mixed_layer_angstrom": 0.0, "contact_atoms": 119, "contact_atoms_over_3.6_angstrom_from_the_semiconductors": 95, "structure_from_the_learned_potential": {"lattice_angstrom": [[4.013, 8.027, 0.0], [-12.04, 4.013, 0.0], [-5.222, 2.683, 43.592]], "species": ["Au", "Au", "Au", "Au", "Au", "Au", "Au", "Ga", "Ga", "Ga", "Ga", "Ga", "Ga", "Ga", "Ga", "Au", "Au", "Au", "Au", "Au", "Au", "Au", "Au", "Ge", "Ge", "Ge", "Ge", "Ge", "Ge", "Ge", "Ge", "Ge", "Ge", "Ge", "Ge", "Ge", "Ge", "Ge", "Ge", "Ge", "Ge", "Ge", "Ge", "Ge", "Ge", "Ge", "Ge", "Ge", "Ge", "Ge", "Ge", "Ge", "Ge", "Ge", "Ge", "Ge", "Ge", "Ge", "Ge", "Ge", "Ge", "Ge", "Ge", "Ge", "Ge", "Ge", "Ge", "Ge", "Ge", "Ge", "Ge", "Ge", "Ge", "Ge", "Ge", "Ge", "Ge", "Ge", "Ge", "Ge", "Ge", "Ge", "Ge", "Ge", "Ge", "Ge", "Ge", "Ge", "Ge", "Ge", "Ge", "Ge", "Ge", "Ge", "Ge", "Ge", "Ge", "Ge", "Ge", "Ge", "Ge", "Ge", "Ge", "Ge", "Ge", "Ge", "Ge", "Ge", "Ge", "Ge", "Ge", "Ge", "Ge", "Ge", "Ge", "Ge", "Ge", "Ge", "Ge", "Ge", "Ge", "Ge", "Ge", "Ge", "Ge", "Ge", "Ge", "Ge", "Ge", "Ge", "Ge", "Ge", "Ge", "Ge", "Ge", "Ge", "Ge", "Ge", "Ge", "Ge", "Ge", "Ge", "Au", "Au", "Au", "Au", "Au", "Au", "Ga", "Au", "Au", "Ga", "Ga", "Ga", "Ga", "Ga", "Ga", "Ga", "Au", "Au", "Au", "Au", "Au", "Au", "Au", "Au", "Au", "Au", "Au", "Au", "Au", "Au", "Au", "Au", "Ga", "Ga", "Ga", "Ga", "Ga", "Ga", "Ga", "Ga", "Au", "Au", "Au", "Au", "Au", "Au", "Au", "Au", "Au", "Au", "Au", "Au", "Au", "Au", "Au", "Au", "Ga", "Ga", "Ga", "Ga", "Ga", "Ga", "Ga", "Ga", "Au", "Au", "Au", "Au", "Au", "Au", "Au", "Au", "Au", "Au", "Au", "Au", "Au", "Au", "Au", "Au", "Ga", "Ga", "Ga", "Ga", "Ga", "Ga", "Ga", "Ga", "Au", "Au", "Au", "Au", "Au", "Au", "Au", "Au"], "cartesian_positions_angstrom": [[-7.595, 12.017, -16.284], [-0.793, 9.163, -15.468], [-4.763, 11.148, -15.744], [1.899, 8.086, -15.024], [-4.261, 6.17, -15.375], [-1.637, 4.835, -15.242], [-9.872, 7.765, -14.786], [-6.36, 2.974, -14.776], [-5.648, 9.022, -14.65], [0.573, 5.924, -14.551], [-2.144, 7.268, -14.372], [-8.36, 9.98, -14.477], [-2.917, 2.603, -14.338], [-6.439, 5.895, -14.042], [-9.925, 5.124, -14.26], [-0.329, 2.175, -14.428], [-0.042, 8.02, -12.898], [-4.615, 4.106, -12.985], [-7.981, 4.031, -12.952], [-7.454, 8.0, -12.988], [-4.21, 7.845, -12.926], [-8.076, 11.993, -12.82], [0.211, 4.162, -12.699], [-4.042, 2.076, -11.496], [-4.035, 9.95, -11.545], [-0.001, 2.045, -11.387], [-7.982, 6.073, -11.42], [-4.015, 5.93, -11.325], [0.021, 6.136, -11.286], [-7.988, 9.959, -11.414], [-2.048, 10.019, -10.043], [-2.042, 2.061, -10.003], [-10.012, 6.058, -9.988], [-2.006, 6.002, -9.915], [-5.97, 10.026, -10.002], [2.062, 6.044, -9.941], [-6.02, 6.003, -9.912], [2.025, 8.076, -8.56], [-10.003, 4.023, -8.583], [-2.015, 8.048, -8.555], [-1.998, 4.006, -8.503], [-6.043, 3.969, -8.547], [2.023, 4.028, -8.528], [-6.015, 8.043, -8.537], [0.004, 8.031, -7.13], [0.027, 0.023, -7.136], [-4.03, 4.002, -7.11], [-8.031, 4.01, -7.105], [0.017, 4.014, -7.095], [-8.014, 8.04, -7.1], [-4.012, 8.036, -7.108], [0.006, 2.006, -5.68], [0.002, 6.03, -5.685], [-8.025, 6.024, -5.684], [-8.025, 10.056, -5.69], [-4.012, 2.0, -5.685], [-4.016, 6.02, -5.69], [-4.017, 10.036, -5.678], [-6.02, 10.033, -4.257], [-10.033, 6.02, -4.257], [-6.02, 2.007, -4.257], [-6.02, 6.02, -4.257], [2.007, 6.02, -4.257], [-2.007, 2.007, -4.257], [-2.007, 6.02, -4.257], [-10.033, 4.013, -2.838], [-10.033, 8.027, -2.838], [-6.02, 4.013, -2.838], [-6.02, 8.027, -2.838], [2.007, 8.027, -2.838], [-2.007, 4.013, -2.838], [-2.007, 8.027, -2.838], [-4.013, 8.027, -1.419], [-8.027, 4.013, -1.419], [0.0, 8.027, -1.419], [-4.013, 4.013, -1.419], [-8.027, 8.027, -1.419], [0.0, 0.0, -1.419], [0.0, 4.013, -1.419], [-4.013, 10.033, 0.0], [-8.027, 6.02, 0.0], [-4.013, 2.007, 0.0], [-4.013, 6.02, 0.0], [-8.027, 10.033, 0.0], [0.0, 2.007, 0.0], [0.0, 6.02, 0.0], [-2.007, 6.02, 1.419], [-6.02, 2.007, 1.419], [2.007, 6.02, 1.419], [-2.007, 2.007, 1.419], [-6.02, 6.02, 1.419], [-6.02, 10.033, 1.419], [-10.033, 6.02, 1.419], [-2.007, 8.027, 2.838], [-6.02, 4.013, 2.838], [2.007, 8.027, 2.838], [-2.007, 4.013, 2.838], [-6.02, 8.027, 2.838], [-10.033, 4.013, 2.838], [-10.033, 8.027, 2.838], [0.0, 4.013, 4.257], [0.0, 8.027, 4.257], [-8.027, 8.027, 4.257], [0.0, 0.0, 4.257], [-4.013, 4.013, 4.257], [-4.013, 8.027, 4.257], [-8.027, 4.013, 4.257], [-0.01, 6.016, 5.684], [-4.022, 2.007, 5.655], [-8.031, 10.027, 5.698], [0.005, 1.999, 5.686], [-4.021, 6.024, 5.688], [-4.021, 10.036, 5.684], [-8.023, 6.026, 5.7], [-2.017, 6.029, 7.105], [-2.032, 1.944, 7.069], [-6.012, 2.059, 7.083], [-6.016, 10.015, 7.13], [1.99, 5.98, 7.123], [-10.033, 6.031, 7.136], [-6.015, 6.04, 7.143], [-2.017, 8.088, 8.49], [-2.008, 3.955, 8.452], [-10.02, 4.006, 8.536], [1.94, 7.984, 8.537], [-5.99, 4.029, 8.572], [1.998, 4.01, 8.617], [-6.02, 8.027, 8.615], [-12.07, 4.003, 9.879], [-8.013, 3.966, 9.978], [-0.078, 8.017, 9.996], [-3.963, 8.064, 9.994], [-3.941, 3.966, 9.961], [-0.083, 3.994, 9.963], [-8.028, 8.024, 10.062], [-0.755, 5.979, 11.304], [-3.438, 6.019, 11.267], [-3.972, 1.983, 11.45], [-8.149, 10.109, 11.386], [-0.058, 1.956, 11.346], [-7.955, 5.947, 11.417], [-3.979, 10.044, 11.5], [1.708, 6.219, 12.498], [-5.823, 5.841, 12.716], [-6.151, 10.417, 12.803], [-5.95, 2.07, 12.979], [-1.958, 1.8, 12.942], [-10.054, 5.757, 12.815], [1.632, 4.063, 13.988], [-3.323, 6.274, 13.791], [-0.582, 5.68, 13.874], [-1.747, 8.113, 14.662], [-4.33, 9.779, 14.433], [-7.893, 6.142, 14.278], [-7.623, 11.246, 14.738], [-4.846, 4.592, 14.971], [-1.82, 3.596, 14.843], [1.588, 7.775, 14.576], [0.114, 1.782, 14.875], [-8.121, 8.571, 14.907], [-3.854, 1.948, 15.066], [-9.24, 4.21, 15.37], [-6.51, 2.824, 15.783], [-5.482, 7.603, 15.074], [0.53, 4.522, 16.32], [-2.456, 5.607, 16.411], [-0.132, 7.434, 16.62], [-3.296, 8.339, 16.816], [-6.222, 9.852, 16.676], [2.672, 6.484, 16.578], [-1.653, 2.88, 17.437], [-4.467, 3.916, 17.598], [-6.852, 5.511, 16.605], [-10.792, 6.002, 17.354], [-3.681, 1.435, 18.147], [-6.611, 2.417, 18.33], [-9.483, 3.83, 18.053], [-0.756, 0.484, 18.074], [-0.79, 5.572, 18.489], [-3.821, 6.506, 18.503], [-6.66, 7.668, 17.956], [-9.738, 8.429, 18.305], [1.247, 7.12, 19.251], [-1.65, 8.121, 19.324], [-4.841, 9.095, 19.19], [-7.862, 10.202, 19.064], [-2.702, 4.471, 19.979], [-5.841, 5.447, 19.641], [-8.544, 6.212, 18.975], [0.206, 3.523, 19.8], [-1.96, 1.654, 20.248], [-4.876, 2.65, 20.357], [-7.962, 3.58, 20.172], [-10.997, 4.724, 20.087], [-0.675, 6.11, 21.296], [-3.66, 7.023, 21.142], [-6.961, 8.003, 20.759], [2.288, 5.011, 21.019], [1.383, 7.602, 21.841], [-1.576, 8.563, 21.953], [-4.632, 9.505, 21.748], [-7.591, 10.56, 21.636], [-1.404, 3.498, 22.116], [-4.507, 4.612, 22.052], [-7.535, 5.607, 21.75], [-10.473, 6.611, 21.899], [-3.476, 1.841, 22.873], [-6.558, 2.861, 22.728], [-9.62, 4.018, 22.559], [-0.473, 0.924, 22.664], [0.43, 4.752, 23.617], [-2.404, 5.555, 23.608], [-5.594, 6.724, 23.238], [-8.449, 7.653, 23.278], [-0.409, 7.466, 24.182], [-3.39, 8.437, 23.93], [-6.285, 9.555, 23.736], [2.745, 6.423, 23.715], [-1.483, 2.892, 24.754], [-4.543, 3.916, 24.574], [-7.679, 5.013, 24.344], [-10.662, 6.189, 24.557], [-3.492, 1.4, 25.548], [-6.806, 2.732, 25.422], [-9.726, 3.911, 25.462], [-0.525, 0.548, 25.362], [-0.83, 6.309, 26.56], [-3.922, 6.48, 25.617], [-6.878, 7.677, 25.586], [-9.748, 8.527, 25.565], [1.581, 7.106, 26.453], [-2.431, 8.35, 26.654], [-4.987, 9.542, 26.411], [-7.716, 10.278, 26.283], [-2.599, 4.506, 26.758], [-6.05, 5.422, 26.532], [-9.035, 6.225, 26.915], [0.16, 3.725, 27.017]]}, "structure_relaxed_in_r2scan": {"lattice_angstrom": [[4.013, 8.027, 0.0], [-12.04, 4.013, 0.0], [-5.176, 2.622, 43.394]], "species": ["Au", "Au", "Au", "Au", "Au", "Au", "Au", "Ga", "Ga", "Ga", "Ga", "Ga", "Ga", "Ga", "Ga", "Au", "Au", "Au", "Au", "Au", "Au", "Au", "Au", "Ge", "Ge", "Ge", "Ge", "Ge", "Ge", "Ge", "Ge", "Ge", "Ge", "Ge", "Ge", "Ge", "Ge", "Ge", "Ge", "Ge", "Ge", "Ge", "Ge", "Ge", "Ge", "Ge", "Ge", "Ge", "Ge", "Ge", "Ge", "Ge", "Ge", "Ge", "Ge", "Ge", "Ge", "Ge", "Ge", "Ge", "Ge", "Ge", "Ge", "Ge", "Ge", "Ge", "Ge", "Ge", "Ge", "Ge", "Ge", "Ge", "Ge", "Ge", "Ge", "Ge", "Ge", "Ge", "Ge", "Ge", "Ge", "Ge", "Ge", "Ge", "Ge", "Ge", "Ge", "Ge", "Ge", "Ge", "Ge", "Ge", "Ge", "Ge", "Ge", "Ge", "Ge", "Ge", "Ge", "Ge", "Ge", "Ge", "Ge", "Ge", "Ge", "Ge", "Ge", "Ge", "Ge", "Ge", "Ge", "Ge", "Ge", "Ge", "Ge", "Ge", "Ge", "Ge", "Ge", "Ge", "Ge", "Ge", "Ge", "Ge", "Ge", "Ge", "Ge", "Ge", "Ge", "Ge", "Ge", "Ge", "Ge", "Ge", "Ge", "Ge", "Ge", "Ge", "Ge", "Ge", "Ge", "Ge", "Au", "Au", "Au", "Au", "Au", "Au", "Ga", "Au", "Au", "Ga", "Ga", "Ga", "Ga", "Ga", "Ga", "Ga", "Au", "Au", "Au", "Au", "Au", "Au", "Au", "Au", "Au", "Au", "Au", "Au", "Au", "Au", "Au", "Au", "Ga", "Ga", "Ga", "Ga", "Ga", "Ga", "Ga", "Ga", "Au", "Au", "Au", "Au", "Au", "Au", "Au", "Au", "Au", "Au", "Au", "Au", "Au", "Au", "Au", "Au", "Ga", "Ga", "Ga", "Ga", "Ga", "Ga", "Ga", "Ga", "Au", "Au", "Au", "Au", "Au", "Au", "Au", "Au", "Au", "Au", "Au", "Au", "Au", "Au", "Au", "Au", "Ga", "Ga", "Ga", "Ga", "Ga", "Ga", "Ga", "Ga", "Au", "Au", "Au", "Au", "Au", "Au", "Au", "Au"], "cartesian_positions_angstrom": [[-7.502, 12.008, -16.028], [-0.806, 9.101, -15.445], [-4.705, 11.17, -15.849], [1.874, 8.062, -15.101], [-4.24, 6.241, -15.285], [-1.619, 4.78, -15.057], [-9.905, 7.78, -14.59], [-6.32, 3.011, -14.771], [-5.678, 9.091, -14.649], [0.625, 5.893, -14.409], [-2.105, 7.25, -14.227], [-8.444, 9.929, -14.57], [-2.923, 2.503, -14.147], [-6.42, 5.925, -13.926], [-9.864, 5.138, -14.342], [-0.342, 2.084, -14.241], [0.094, 8.008, -12.861], [-4.618, 4.158, -12.946], [-8.026, 4.015, -12.969], [-7.477, 8.044, -12.942], [-4.262, 7.877, -12.919], [-8.186, 11.875, -12.75], [-0.043, 4.133, -12.569], [-4.039, 2.089, -11.472], [-4.053, 9.95, -11.504], [-0.034, 1.959, -11.339], [-7.975, 6.076, -11.404], [-4.003, 5.997, -11.277], [0.019, 6.145, -11.21], [-8.015, 9.916, -11.302], [-2.057, 10.02, -10.037], [-2.064, 2.048, -9.965], [-10.02, 6.033, -9.99], [-2.009, 6.022, -9.871], [-5.98, 10.019, -9.956], [2.041, 6.028, -9.878], [-6.011, 6.001, -9.891], [2.009, 8.066, -8.516], [-10.005, 4.016, -8.553], [-2.014, 8.065, -8.52], [-1.998, 4.006, -8.486], [-6.04, 3.966, -8.535], [2.002, 4.002, -8.503], [-6.024, 8.033, -8.503], [-0.001, 8.031, -7.1], [0.02, 0.024, -7.12], [-4.029, 4.001, -7.104], [-8.027, 4.011, -7.096], [0.004, 4.001, -7.076], [-8.027, 8.027, -7.088], [-4.015, 8.038, -7.092], [0.005, 2.001, -5.667], [0.001, 6.022, -5.678], [-8.025, 6.018, -5.676], [-8.028, 10.049, -5.688], [-4.014, 2.005, -5.674], [-4.015, 6.017, -5.685], [-4.018, 10.039, -5.671], [-6.02, 10.033, -4.257], [-10.033, 6.02, -4.257], [-6.02, 2.007, -4.257], [-6.02, 6.02, -4.257], [2.007, 6.02, -4.257], [-2.007, 2.007, -4.257], [-2.007, 6.02, -4.257], [-10.033, 4.013, -2.838], [-10.033, 8.027, -2.838], [-6.02, 4.013, -2.838], [-6.02, 8.027, -2.838], [2.007, 8.027, -2.838], [-2.007, 4.013, -2.838], [-2.007, 8.027, -2.838], [-4.013, 8.027, -1.419], [-8.027, 4.013, -1.419], [0.0, 8.027, -1.419], [-4.013, 4.013, -1.419], [-8.027, 8.027, -1.419], [0.0, 0.0, -1.419], [0.0, 4.013, -1.419], [-4.013, 10.033, 0.0], [-8.027, 6.02, 0.0], [-4.013, 2.007, 0.0], [-4.013, 6.02, 0.0], [-8.027, 10.033, 0.0], [0.0, 2.007, 0.0], [0.0, 6.02, 0.0], [-2.007, 6.02, 1.419], [-6.02, 2.007, 1.419], [2.007, 6.02, 1.419], [-2.007, 2.007, 1.419], [-6.02, 6.02, 1.419], [-6.02, 10.033, 1.419], [-10.033, 6.02, 1.419], [-2.007, 8.027, 2.838], [-6.02, 4.013, 2.838], [2.007, 8.027, 2.838], [-2.007, 4.013, 2.838], [-6.02, 8.027, 2.838], [-10.033, 4.013, 2.838], [-10.033, 8.027, 2.838], [0.0, 4.013, 4.257], [0.0, 8.027, 4.257], [-8.027, 8.027, 4.257], [0.0, 0.0, 4.257], [-4.013, 4.013, 4.257], [-4.013, 8.027, 4.257], [-8.027, 4.013, 4.257], [-0.004, 6.019, 5.682], [-4.021, 2.011, 5.658], [-8.028, 10.03, 5.693], [0.008, 1.997, 5.686], [-4.019, 6.022, 5.687], [-4.024, 10.037, 5.683], [-8.027, 6.029, 5.699], [-2.013, 6.03, 7.105], [-2.025, 1.966, 7.071], [-6.017, 2.062, 7.08], [-6.022, 10.023, 7.13], [1.996, 6.006, 7.116], [-10.034, 6.037, 7.136], [-6.018, 6.051, 7.133], [-2.019, 8.09, 8.474], [-1.996, 3.968, 8.461], [-10.016, 4.011, 8.536], [1.951, 8.008, 8.533], [-5.995, 4.044, 8.554], [1.985, 4.03, 8.588], [-6.028, 8.037, 8.605], [-12.058, 4.05, 9.892], [-8.007, 3.996, 9.986], [-0.071, 8.038, 9.983], [-3.969, 8.078, 9.985], [-3.954, 4.004, 9.942], [-0.066, 4.014, 9.987], [-8.051, 8.038, 10.039], [-0.774, 6.013, 11.295], [-3.424, 6.045, 11.246], [-3.974, 2.018, 11.387], [-8.135, 10.119, 11.348], [-0.048, 1.991, 11.376], [-8.028, 5.986, 11.412], [-3.9, 10.052, 11.479], [1.71, 6.232, 12.404], [-5.837, 5.962, 12.586], [-6.103, 10.287, 12.733], [-5.869, 2.181, 13.023], [-2.011, 1.854, 12.911], [-10.076, 5.738, 12.915], [1.695, 4.12, 13.987], [-3.335, 6.112, 13.808], [-0.543, 5.786, 13.856], [-1.8, 8.095, 14.606], [-4.202, 9.924, 14.354], [-7.833, 6.276, 14.277], [-7.464, 11.462, 14.717], [-4.903, 4.254, 14.488], [-1.981, 3.737, 14.786], [1.754, 7.768, 14.525], [-0.024, 1.929, 14.857], [-7.972, 8.79, 14.482], [-3.735, 1.832, 15.23], [-9.14, 4.377, 15.437], [-6.477, 2.874, 15.874], [-5.38, 7.73, 14.866], [0.514, 4.551, 16.229], [-2.484, 5.691, 16.433], [-0.056, 7.346, 16.496], [-3.337, 8.38, 16.748], [-6.102, 9.926, 16.506], [2.795, 6.389, 16.481], [-1.686, 2.966, 17.452], [-4.466, 3.966, 17.607], [-6.546, 5.619, 16.438], [-10.912, 6.065, 17.371], [-3.683, 1.392, 18.022], [-6.67, 2.396, 18.344], [-9.645, 3.855, 18.025], [-0.763, 0.418, 18.027], [-0.779, 5.524, 18.451], [-3.971, 6.518, 18.417], [-6.84, 7.803, 17.731], [-9.716, 8.401, 18.203], [1.25, 7.105, 19.155], [-1.676, 8.019, 19.183], [-4.895, 8.979, 19.11], [-7.703, 10.142, 18.987], [-2.722, 4.439, 19.948], [-5.866, 5.378, 19.734], [-8.46, 6.128, 18.736], [0.257, 3.499, 19.783], [-1.923, 1.653, 20.161], [-4.864, 2.574, 20.226], [-8.086, 3.576, 20.075], [-11.046, 4.693, 20.105], [-0.715, 6.044, 21.252], [-3.646, 6.959, 21.062], [-6.967, 7.871, 20.701], [2.356, 5.006, 20.856], [1.409, 7.597, 21.733], [-1.549, 8.608, 21.792], [-4.688, 9.507, 21.616], [-7.59, 10.522, 21.583], [-1.4, 3.488, 22.087], [-4.484, 4.533, 22.02], [-7.593, 5.537, 21.747], [-10.49, 6.611, 21.869], [-3.449, 1.882, 22.734], [-6.626, 2.994, 22.592], [-9.61, 3.996, 22.543], [-0.457, 0.932, 22.662], [0.432, 4.662, 23.56], [-2.485, 5.539, 23.619], [-5.609, 6.654, 23.169], [-8.504, 7.651, 23.182], [-0.331, 7.391, 23.898], [-3.387, 8.439, 23.602], [-6.3, 9.474, 23.641], [2.711, 6.398, 23.623], [-1.512, 2.84, 24.729], [-4.592, 3.762, 24.538], [-7.772, 5.158, 24.423], [-10.647, 6.152, 24.619], [-3.581, 1.33, 25.411], [-6.938, 2.824, 25.314], [-9.741, 3.739, 25.322], [-0.454, 0.493, 25.373], [-0.777, 6.29, 26.463], [-4.042, 6.73, 25.523], [-6.906, 7.532, 25.565], [-9.736, 8.48, 25.499], [1.642, 7.03, 26.281], [-2.086, 8.458, 26.13], [-4.865, 9.229, 26.27], [-7.64, 10.087, 26.116], [-2.727, 4.698, 26.516], [-5.936, 5.258, 26.514], [-9.08, 6.22, 26.995], [0.082, 3.834, 26.949]]}}, {"contact_face": "(010)", "contact_strains_percent": [4.6, -6.8], "area_angstrom2": 112.7, "formula": "Au60Ga30Ge113", "electron_barrier_eV": 0.61, "hole_barrier_eV": 0.04, "interface_energy_J_per_m2": 0.51, "k_mesh": [4, 2, 1], "largest_force_eV_per_angstrom": 0.036, "relaxation_settled": true, "thickest_mixed_layer_angstrom": 0.0, "contact_atoms": 90, "contact_atoms_over_3.6_angstrom_from_the_semiconductors": 62, "structure_from_the_learned_potential": {"lattice_angstrom": [[4.013, 8.027, 0.0], [-12.04, 4.013, 0.0], [-3.936, -3.005, 38.004]], "species": ["Au", "Au", "Au", "Au", "Ga", "Ga", "Au", "Ga", "Ga", "Ga", "Au", "Au", "Au", "Au", "Au", "Au", "Au", "Au", "Au", "Ga", "Ga", "Ga", "Ga", "Au", "Ga", "Au", "Au", "Au", "Au", "Au", "Ge", "Ge", "Ge", "Ge", "Ge", "Ge", "Ge", "Ge", "Ge", "Ge", "Ge", "Ge", "Ge", "Ge", "Ge", "Ge", "Ge", "Ge", "Ge", "Ge", "Ge", "Ge", "Ge", "Ge", "Ge", "Ge", "Ge", "Ge", "Ge", "Ge", "Ge", "Ge", "Ge", "Ge", "Ge", "Ge", "Ge", "Ge", "Ge", "Ge", "Ge", "Ge", "Ge", "Ge", "Ge", "Ge", "Ge", "Ge", "Ge", "Ge", "Ge", "Ge", "Ge", "Ge", "Ge", "Ge", "Ge", "Ge", "Ge", "Ge", "Ge", "Ge", "Ge", "Ge", "Ge", "Ge", "Ge", "Ge", "Ge", "Ge", "Ge", "Ge", "Ge", "Ge", "Ge", "Ge", "Ge", "Ge", "Ge", "Ge", "Ge", "Ge", "Ge", "Ge", "Ge", "Ge", "Ge", "Ge", "Ge", "Ge", "Ge", "Ge", "Ge", "Ge", "Ge", "Ge", "Ge", "Ge", "Ge", "Ge", "Ge", "Ge", "Ge", "Ge", "Ge", "Ge", "Ge", "Ge", "Ge", "Ge", "Ge", "Ge", "Ge", "Ga", "Au", "Au", "Au", "Au", "Au", "Au", "Au", "Au", "Au", "Au", "Ga", "Ga", "Ga", "Ga", "Au", "Au", "Au", "Au", "Au", "Ga", "Ga", "Ga", "Ga", "Ga", "Au", "Au", "Au", "Au", "Au", "Au", "Au", "Au", "Au", "Au", "Au", "Au", "Au", "Au", "Au", "Ga", "Ga", "Ga", "Ga", "Ga", "Ga", "Ga", "Ga", "Ga", "Ga", "Au", "Au", "Au", "Au", "Au", "Au", "Au", "Au", "Au", "Au"], "cartesian_positions_angstrom": [[-5.604, 9.098, -15.368], [-1.901, 9.802, -15.638], [-8.37, 7.916, -15.243], [-0.389, 3.259, -15.252], [-11.355, 4.999, -15.035], [-4.327, 6.332, -14.717], [-2.668, 1.35, -14.862], [-8.136, 5.366, -14.63], [-0.642, 7.672, -14.647], [-3.74, 3.629, -14.102], [-8.057, 10.659, -14.335], [1.01, 5.683, -14.196], [-7.873, 2.858, -14.015], [-2.057, 5.634, -13.475], [-10.237, 7.076, -13.283], [-5.947, 7.437, -13.08], [-2.879, 8.315, -13.402], [-5.949, 4.611, -13.028], [-10.037, 4.295, -12.867], [2.029, 7.594, -12.774], [-8.259, 8.537, -12.573], [-0.64, 3.728, -12.621], [-5.501, 9.812, -12.361], [-3.024, 1.907, -12.189], [-5.594, 2.167, -12.138], [-8.022, 6.082, -11.527], [0.021, 6.078, -11.522], [-3.994, 6.021, -11.485], [-0.078, 1.582, -11.364], [-7.936, 10.738, -11.331], [-6.005, 6.004, -10.007], [-2.007, 6.05, -10.013], [-10.008, 5.949, -10.022], [2.025, 6.111, -10.021], [-5.302, 10.018, -9.866], [-2.677, 10.049, -9.882], [-2.087, 2.003, -9.898], [-10.025, 8.04, -8.642], [-5.94, 8.014, -8.558], [-2.063, 8.045, -8.552], [-6.075, 4.007, -8.536], [-9.942, 3.987, -8.52], [-2.006, 4.056, -8.55], [1.971, 8.025, -8.486], [-8.011, 8.065, -7.189], [0.026, 4.021, -7.15], [-4.029, 3.99, -7.143], [-7.999, 12.024, -7.141], [-0.051, 8.044, -7.109], [-4.005, 7.969, -7.055], [-8.004, 4.07, -7.025], [0.013, 2.005, -5.706], [-0.007, 6.022, -5.692], [-8.022, 6.093, -5.674], [-8.024, 10.035, -5.697], [-4.018, 2.01, -5.68], [-4.016, 5.971, -5.664], [-4.011, 10.026, -5.671], [-6.02, 10.033, -4.257], [-10.033, 6.02, -4.257], [-6.02, 2.007, -4.257], [-6.02, 6.02, -4.257], [2.007, 6.02, -4.257], [-2.007, 2.007, -4.257], [-2.007, 6.02, -4.257], [-10.033, 4.013, -2.838], [-10.033, 8.027, -2.838], [-6.02, 4.013, -2.838], [-6.02, 8.027, -2.838], [2.007, 8.027, -2.838], [-2.007, 4.013, -2.838], [-2.007, 8.027, -2.838], [-4.013, 8.027, -1.419], [-8.027, 4.013, -1.419], [0.0, 8.027, -1.419], [-4.013, 4.013, -1.419], [-8.027, 8.027, -1.419], [0.0, 0.0, -1.419], [0.0, 4.013, -1.419], [-4.013, 10.033, 0.0], [-8.027, 6.02, 0.0], [-4.013, 2.007, 0.0], [-4.013, 6.02, 0.0], [-8.027, 10.033, 0.0], [0.0, 2.007, 0.0], [0.0, 6.02, 0.0], [-2.007, 6.02, 1.419], [-6.02, 2.007, 1.419], [2.007, 6.02, 1.419], [-2.007, 2.007, 1.419], [-6.02, 6.02, 1.419], [-6.02, 10.033, 1.419], [-10.033, 6.02, 1.419], [-2.007, 8.027, 2.838], [-6.02, 4.013, 2.838], [2.007, 8.027, 2.838], [-2.007, 4.013, 2.838], [-6.02, 8.027, 2.838], [-10.033, 4.013, 2.838], [-10.033, 8.027, 2.838], [0.0, 4.013, 4.257], [0.0, 8.027, 4.257], [-8.027, 8.027, 4.257], [0.0, 0.0, 4.257], [-4.013, 4.013, 4.257], [-4.013, 8.027, 4.257], [-8.027, 4.013, 4.257], [0.002, 6.019, 5.688], [-4.021, 2.007, 5.687], [-8.038, 10.035, 5.687], [-0.004, 2.005, 5.687], [-4.022, 6.011, 5.681], [-4.008, 10.035, 5.668], [-8.028, 6.024, 5.685], [-6.011, 10.037, 7.08], [-6.032, 2.018, 7.114], [-10.035, 6.05, 7.113], [-2.014, 6.001, 7.102], [-6.024, 5.992, 7.119], [-2.016, 1.991, 7.117], [1.999, 6.017, 7.138], [-9.954, 4.022, 8.495], [-2.048, 8.019, 8.502], [-6.048, 8.026, 8.495], [-2.004, 3.996, 8.548], [2.008, 8.024, 8.572], [-6.013, 4.001, 8.599], [1.957, 4.021, 8.596], [-11.935, 3.994, 9.897], [-4.057, 8.008, 9.914], [-8.026, 8.014, 9.943], [-0.074, 7.963, 9.949], [-8.022, 4.036, 10.036], [-3.979, 4.016, 10.005], [-0.063, 4.016, 10.059], [-8.001, 10.033, 11.327], [-4.064, 9.979, 11.396], [-4.105, 6.046, 11.412], [0.182, 1.947, 11.413], [-4.036, 1.962, 11.38], [-7.983, 6.078, 11.477], [-0.224, 6.031, 11.508], [-1.928, 1.065, 12.487], [1.978, 6.508, 12.545], [-6.092, 9.908, 12.877], [-6.025, 1.982, 12.84], [-9.96, 6.344, 12.971], [-2.208, 6.285, 13.012], [-6.001, 5.964, 13.017], [-3.453, 2.336, 14.166], [-0.48, 2.453, 14.235], [-4.042, 8.62, 14.207], [-7.905, 7.993, 14.114], [1.092, 4.909, 14.348], [-8.451, 3.032, 14.797], [-5.532, 3.87, 14.599], [-7.697, 10.42, 14.917], [-1.928, 4.482, 14.875], [2.093, 7.706, 14.973], [-10.411, 4.586, 15.391], [-0.732, 6.878, 15.356], [-4.039, 6.058, 15.196], [-7.549, 5.44, 15.392], [-9.714, 7.045, 15.789], [-6.008, 7.648, 15.938], [-2.638, 8.268, 16.299], [0.348, 9.007, 16.462], [-0.541, 1.317, 16.614], [-3.822, 3.665, 16.73], [-6.766, 2.893, 16.801], [-5.877, 10.134, 16.925], [-9.355, 9.513, 16.811], [-0.239, 4.222, 16.826], [-10.744, 4.505, 18.391], [-7.666, 5.297, 18.252], [1.942, 7.815, 18.358], [-4.572, 6.209, 17.978], [-1.097, 7.078, 18.223], [-9.999, 7.211, 18.37], [-7.063, 8.032, 18.328], [-1.487, 2.524, 18.67], [-3.544, 8.915, 18.609], [-4.516, 1.784, 18.779], [0.885, 5.53, 18.939], [-7.935, 10.373, 18.987], [-2.349, 4.902, 18.698], [-8.663, 3.131, 19.233], [-5.554, 4.077, 19.165], [0.555, 1.888, 20.441], [-8.363, 6.796, 20.418], [-2.744, 1.1, 20.693], [-5.178, 7.589, 20.09], [-1.878, 8.402, 20.627], [-1.01, 5.99, 20.874], [2.509, 6.9, 21.131], [-3.886, 5.327, 20.795], [-10.222, 3.602, 21.295], [-7.31, 4.521, 21.149], [1.436, 4.237, 21.094], [-7.297, 9.012, 21.189], [-1.582, 3.255, 21.38], [-4.061, 9.565, 21.421], [-4.958, 2.744, 21.505]]}, "structure_relaxed_in_r2scan": {"lattice_angstrom": [[4.013, 8.027, 0.0], [-12.04, 4.013, 0.0], [-3.981, -3.024, 37.853]], "species": ["Au", "Au", "Au", "Au", "Ga", "Ga", "Au", "Ga", "Ga", "Ga", "Au", "Au", "Au", "Au", "Au", "Au", "Au", "Au", "Au", "Ga", "Ga", "Ga", "Ga", "Au", "Ga", "Au", "Au", "Au", "Au", "Au", "Ge", "Ge", "Ge", "Ge", "Ge", "Ge", "Ge", "Ge", "Ge", "Ge", "Ge", "Ge", "Ge", "Ge", "Ge", "Ge", "Ge", "Ge", "Ge", "Ge", "Ge", "Ge", "Ge", "Ge", "Ge", "Ge", "Ge", "Ge", "Ge", "Ge", "Ge", "Ge", "Ge", "Ge", "Ge", "Ge", "Ge", "Ge", "Ge", "Ge", "Ge", "Ge", "Ge", "Ge", "Ge", "Ge", "Ge", "Ge", "Ge", "Ge", "Ge", "Ge", "Ge", "Ge", "Ge", "Ge", "Ge", "Ge", "Ge", "Ge", "Ge", "Ge", "Ge", "Ge", "Ge", "Ge", "Ge", "Ge", "Ge", "Ge", "Ge", "Ge", "Ge", "Ge", "Ge", "Ge", "Ge", "Ge", "Ge", "Ge", "Ge", "Ge", "Ge", "Ge", "Ge", "Ge", "Ge", "Ge", "Ge", "Ge", "Ge", "Ge", "Ge", "Ge", "Ge", "Ge", "Ge", "Ge", "Ge", "Ge", "Ge", "Ge", "Ge", "Ge", "Ge", "Ge", "Ge", "Ge", "Ge", "Ge", "Ge", "Ge", "Ge", "Ga", "Au", "Au", "Au", "Au", "Au", "Au", "Au", "Au", "Au", "Au", "Ga", "Ga", "Ga", "Ga", "Au", "Au", "Au", "Au", "Au", "Ga", "Ga", "Ga", "Ga", "Ga", "Au", "Au", "Au", "Au", "Au", "Au", "Au", "Au", "Au", "Au", "Au", "Au", "Au", "Au", "Au", "Ga", "Ga", "Ga", "Ga", "Ga", "Ga", "Ga", "Ga", "Ga", "Ga", "Au", "Au", "Au", "Au", "Au", "Au", "Au", "Au", "Au", "Au"], "cartesian_positions_angstrom": [[-5.549, 9.1, -15.223], [-1.823, 9.852, -15.507], [-8.354, 7.965, -15.122], [-0.433, 3.301, -15.183], [-11.301, 5.085, -15.004], [-4.348, 6.417, -14.676], [-2.672, 1.345, -14.801], [-8.082, 5.384, -14.561], [-0.665, 7.673, -14.597], [-3.769, 3.604, -14.085], [-7.956, 10.718, -14.255], [0.973, 5.729, -14.121], [-7.845, 2.84, -13.865], [-2.118, 5.588, -13.483], [-10.295, 7.175, -13.23], [-5.95, 7.45, -12.965], [-2.846, 8.285, -13.32], [-5.92, 4.643, -13.031], [-10.001, 4.4, -12.842], [2.027, 7.653, -12.779], [-8.269, 8.533, -12.485], [-0.722, 3.702, -12.541], [-5.644, 9.886, -12.346], [-3.008, 1.965, -12.138], [-5.591, 2.202, -12.13], [-8.02, 6.072, -11.466], [-0.02, 6.071, -11.492], [-3.981, 5.934, -11.419], [-0.052, 1.6, -11.264], [-8.007, 10.765, -11.302], [-6.004, 5.989, -9.968], [-1.997, 6.051, -9.955], [-9.989, 5.922, -9.956], [1.98, 6.095, -9.988], [-5.288, 10.002, -9.858], [-2.673, 10.028, -9.881], [-2.098, 1.987, -9.852], [-10.038, 8.029, -8.623], [-5.954, 8.014, -8.561], [-2.051, 8.053, -8.527], [-6.069, 3.98, -8.532], [-9.949, 3.951, -8.502], [-2.011, 4.05, -8.533], [1.962, 8.0, -8.457], [-8.015, 8.052, -7.179], [0.019, 4.009, -7.133], [-4.033, 3.988, -7.124], [-8.002, 12.016, -7.127], [-0.051, 8.043, -7.076], [-4.015, 7.968, -7.058], [-8.004, 4.051, -7.026], [0.012, 1.996, -5.702], [-0.008, 6.012, -5.688], [-8.023, 6.074, -5.675], [-8.027, 10.025, -5.692], [-4.019, 2.011, -5.666], [-4.017, 5.974, -5.664], [-4.01, 10.019, -5.672], [-6.02, 10.033, -4.257], [-10.033, 6.02, -4.257], [-6.02, 2.007, -4.257], [-6.02, 6.02, -4.257], [2.007, 6.02, -4.257], [-2.007, 2.007, -4.257], [-2.007, 6.02, -4.257], [-10.033, 4.013, -2.838], [-10.033, 8.027, -2.838], [-6.02, 4.013, -2.838], [-6.02, 8.027, -2.838], [2.007, 8.027, -2.838], [-2.007, 4.013, -2.838], [-2.007, 8.027, -2.838], [-4.013, 8.027, -1.419], [-8.027, 4.013, -1.419], [0.0, 8.027, -1.419], [-4.013, 4.013, -1.419], [-8.027, 8.027, -1.419], [0.0, 0.0, -1.419], [0.0, 4.013, -1.419], [-4.013, 10.033, 0.0], [-8.027, 6.02, 0.0], [-4.013, 2.007, 0.0], [-4.013, 6.02, 0.0], [-8.027, 10.033, 0.0], [0.0, 2.007, 0.0], [0.0, 6.02, 0.0], [-2.007, 6.02, 1.419], [-6.02, 2.007, 1.419], [2.007, 6.02, 1.419], [-2.007, 2.007, 1.419], [-6.02, 6.02, 1.419], [-6.02, 10.033, 1.419], [-10.033, 6.02, 1.419], [-2.007, 8.027, 2.838], [-6.02, 4.013, 2.838], [2.007, 8.027, 2.838], [-2.007, 4.013, 2.838], [-6.02, 8.027, 2.838], [-10.033, 4.013, 2.838], [-10.033, 8.027, 2.838], [0.0, 4.013, 4.257], [0.0, 8.027, 4.257], [-8.027, 8.027, 4.257], [0.0, 0.0, 4.257], [-4.013, 4.013, 4.257], [-4.013, 8.027, 4.257], [-8.027, 4.013, 4.257], [0.001, 6.023, 5.689], [-4.02, 2.007, 5.684], [-8.041, 10.039, 5.686], [-0.006, 2.003, 5.688], [-4.02, 6.012, 5.681], [-4.012, 10.037, 5.662], [-8.03, 6.024, 5.683], [-6.012, 10.044, 7.072], [-6.037, 2.026, 7.098], [-10.035, 6.053, 7.111], [-2.014, 6.004, 7.103], [-6.024, 6.002, 7.114], [-2.019, 1.996, 7.118], [1.997, 6.034, 7.14], [-9.969, 4.024, 8.49], [-2.052, 8.036, 8.484], [-6.049, 8.039, 8.479], [-2.0, 3.997, 8.539], [2.001, 8.041, 8.586], [-6.023, 4.002, 8.574], [1.968, 4.032, 8.576], [-11.94, 4.015, 9.917], [-4.06, 8.024, 9.904], [-8.021, 8.023, 9.931], [-0.094, 7.992, 9.949], [-8.028, 4.048, 10.023], [-3.989, 4.029, 9.981], [-0.05, 4.037, 10.041], [-8.023, 10.037, 11.318], [-4.076, 9.995, 11.367], [-4.099, 6.051, 11.355], [0.197, 1.986, 11.411], [-3.998, 1.993, 11.382], [-7.984, 6.085, 11.437], [-0.23, 6.047, 11.466], [-1.905, 1.049, 12.506], [1.957, 6.451, 12.557], [-6.098, 9.842, 12.849], [-6.044, 1.988, 12.8], [-9.924, 6.393, 12.958], [-2.212, 6.251, 12.957], [-5.987, 5.969, 12.951], [-3.492, 2.365, 14.107], [-0.478, 2.448, 14.205], [-4.028, 8.637, 14.209], [-7.785, 7.953, 14.155], [1.162, 4.794, 14.335], [-8.509, 3.023, 14.788], [-5.526, 3.9, 14.583], [-7.705, 10.384, 14.954], [-1.914, 4.441, 14.902], [2.103, 7.692, 14.899], [-10.423, 4.582, 15.388], [-0.681, 6.787, 15.28], [-3.997, 6.053, 15.108], [-7.536, 5.378, 15.363], [-9.614, 6.992, 15.823], [-5.964, 7.568, 15.984], [-2.579, 8.219, 16.234], [0.359, 8.956, 16.373], [-0.555, 1.299, 16.583], [-3.792, 3.662, 16.686], [-6.714, 2.853, 16.717], [-5.913, 10.104, 16.894], [-9.468, 9.55, 16.774], [-0.216, 4.243, 16.842], [-10.707, 4.508, 18.335], [-7.692, 5.275, 18.212], [1.925, 7.84, 18.315], [-4.487, 6.188, 17.924], [-1.117, 7.102, 18.157], [-10.013, 7.229, 18.359], [-7.074, 7.995, 18.318], [-1.44, 2.508, 18.679], [-3.598, 8.91, 18.505], [-4.438, 1.776, 18.714], [0.856, 5.572, 18.974], [-7.957, 10.371, 18.87], [-2.292, 4.888, 18.64], [-8.677, 3.109, 19.207], [-5.557, 4.054, 19.031], [0.573, 1.902, 20.386], [-8.365, 6.8, 20.405], [-2.725, 1.098, 20.698], [-5.153, 7.547, 20.039], [-1.905, 8.422, 20.506], [-1.05, 5.994, 20.826], [2.555, 6.902, 21.048], [-3.893, 5.273, 20.712], [-10.267, 3.624, 21.248], [-7.291, 4.54, 21.059], [1.476, 4.228, 21.074], [-7.29, 9.002, 21.112], [-1.567, 3.28, 21.37], [-4.1, 9.566, 21.358], [-5.042, 2.744, 21.422]]}}], "notes_on_the_results": {"notes": ["at hole barriers under 0.02 eV the Fermi level is inside r²SCAN's own valence band, whose holes may hold the barrier up", "the learned potential has this contact's own cell up to 4% from r²SCAN's, so its choice of cells, and the strain energy that the interface energy rests on, are less sure"]}, "run_times": ["structure search with the learned potential PET-MAD, 2 runs (203 to 238 atoms): 1,270 to 1,880 s each on 16 vCPUs (AMD EPYC).", "r²SCAN relaxation in our DFT code, 2 runs (203 to 238 atoms): 609 to 1,228 s each on 60 vCPUs (AMD EPYC).", "r²SCAN single point in our DFT code (238 atoms): 1,516 s on 60 vCPUs (Intel Xeon).", "r²SCAN single point in our DFT code (203 atoms): 327 s on 60 vCPUs (AMD EPYC)."]}